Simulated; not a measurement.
{"formula": "Ti4ZnSn", "space_group": "C2/m", "property": "orbital make-up of the electronic states", "method": {"name": "r²SCAN, with Löwdin's projections of the states", "program": "our DFT code", "known_error": "In our tests on 61 crystals, our DFT code and VASP agreed within 0.05 eV on a centre and 1 point on a share nine times in ten, but another choice of orbitals often changes a share by 10 to 60% of itself, and typically moves a centre by 0.1 eV, or by 0.3 for an early metal's d and 0.7 for a metal's p."}, "notes": ["Our DFT code projects the states on free atoms' orbitals, made orthogonal by Löwdin's method, and our own script averages over energy, so counts and shares are approximate.", "A shell's centre is the mean energy of the middle 80% of its filled states, over all its element's atoms, and its marks are the means around their 10% and 90% points. Its count includes its share of the bonds, so a formally empty shell has one too.", "In our tests against measurement (in arXiv:1505.05245 and arXiv:2007.11150), r²SCAN put the d states of Zn and Cd 1.6 to 3.2 eV too high.", "Energies are from the Fermi level, and states are counted down to −17 eV. A shell may have gaps between its marks, so its centre is a mean and needn't be a level. Weight in a distant band can pull a mark far out, and the centre too.", "Densities of states are of both spins, and are converged to about 5%, except beside narrow peaks and in dips. Those at the Fermi level are averaged over about 0.1 eV, so beside a steep edge they take in its tail.", "The rest of the states lies in shells that aren't named, such as most elements' outer s, or in no orbital, as between the atoms. Most metals' empty p shells aren't projected on, so their neighbours' counts and shares take in part of that weight.", "These states are calculated without spin–orbit coupling, which would split Sn 5p."], "caution": "The crystal's structure or ground state is in some doubt; see the notes after the results.", "values": {"filled_shells": {"Ti 3d": {"electrons_per_atom": 3.0, "centre_eV": -1.22, "lower_mark_eV": -3.5, "upper_mark_eV": -0.4}, "Zn 3d": {"electrons_per_atom": 9.9, "centre_eV": -7.24, "lower_mark_eV": -7.4, "upper_mark_eV": -7.1}, "Sn 5s": {"electrons_per_atom": 1.4, "centre_eV": -8.11, "lower_mark_eV": -9.4, "upper_mark_eV": -4.2}, "Sn 5p": {"electrons_per_atom": 3.3, "centre_eV": -3.07, "lower_mark_eV": -5.6, "upper_mark_eV": -0.9}}, "states_at_the_fermi_level_per_eV_per_atom": 0.49, "mean_states_per_eV_per_atom_in_ranges_from_the_fermi_level": {"−1.5 to 0 eV": 1.13, "−0.3 to 0 eV": 0.47, "0 to 0.3 eV": 0.66, "0 to 1.5 eV": 1.05}, "shares_at_the_fermi_level_percent": {"Ti 3d": 89, "Sn 5p": 3, "the rest": 7}, "states_at_the_fermi_level_per_eV_per_atom_of_its_element": {"Ti 3d": 0.66, "Zn 3d": 0.01, "Sn 5s": 0.005, "Sn 5p": 0.086}}, "structure": {"cell": {"a": 9.932, "b": 3.508, "c": 6.224, "beta": 107.67}, "sites": [["Ti", "4i", 0.3278, 0, 0.6795], ["Ti", "4i", 0.3359, 0, 0.1523], ["Zn", "2a", 0, 0, 0], ["Sn", "2c", 0, 0, 0.5]], "relaxed_in": "r²SCAN", "starting_structure": "a calculated one from the Alexandria database"}, "ground_state": {"method": "r²SCAN", "program": "our DFT code", "energy_above_hull_meV_per_atom": 62, "magnetic_order": "antiferromagnetic", "kind_of_order_is_decided_in_this_method": false}, "notes_on_the_results": {"notes": ["Within 1.5 eV of the Fermi level the density of states, per eV and atom and averaged over about 0.1 eV, is highest (2.04) at −0.70 eV. It stays above half of that from −1.13 to −0.43 eV. Within 1.5 eV of the Fermi level it is lowest (0.42) at −0.25 eV.", "The remaining notes are on the crystal's structure and ground state.", "The magnetic order is undecided, since the lowest states are too close to rank with confidence. Only some starts reach its moments, and DFT often gives such a metal moments that the real one lacks, so this one's may not be real."]}, "run_times": {"this_property": ["Our DFT code, r²SCAN single point with density of states (6 atoms, 726 k-points, 4,400-point k-mesh for the density of states, spin-polarised): 2.0 min on 16 vCPUs (AMD EPYC)."]}}